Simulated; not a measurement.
{"formula": "RbCrP2Se3S4", "space_group": "C2", "property": "relaxed structure and formation energy", "method": {"name": "r²SCAN+rVV10", "program": "dft"}, "notes": ["The hull is built from a list of measured and predicted phases of these elements, in the same method. Most of those were relaxed by a learned potential and then loosely by DFT, which in a few left the potential's cell as it was.", "In our tests the cohesive energies of 22 transition metals missed by 0.4 eV per atom on average, and a compound carries its elements' errors in proportion.", "A label such as Se1 counts that element's sites, in the structure's order.", "The formation energy is relative to bcc Rb, antiferromagnetic bcc Cr, black P (measured enthalpies usually start from red P or else from white P, which lies higher), trigonal Se and orthorhombic S₈.", "Our list of phases has no other structure of this formula, so none was compared.", "Its gap is called direct or indirect in the zone of the magnetic cell, which is twice as large as the crystal's primitive cell and folds its bands.", "Without a U, the gap in r²SCAN+rVV10 of a compound with moments on an open d shell can be several times too narrow.", "r²SCAN+rVV10 can choose the wrong magnetic order, or give one to a crystal that really has none."], "structure": {"cell": {"a": 8.795, "b": 9.869, "c": 6.515, "beta": 94.83}, "sites": [["Rb", "2a", 0, 0, 0], ["Cr", "2b", 0, 0.6223, 0.5], ["P", "4c", 0.2046, 0.2664, 0.579], ["Se", "2b", 0, 0.1258, 0.5], ["Se", "4c", 0.1369, 0.4472, 0.7382], ["S", "4c", 0.165, 0.6456, 0.2244], ["S", "4c", 0.1735, 0.7884, 0.6683]], "relaxed_in": "r²SCAN+rVV10", "before_relaxation": {"source": "a calculated one from the Open Quantum Materials Database", "space_group": "C2", "cell": {"a": 8.898, "b": 10.018, "c": 6.841, "beta": 96.01}, "sites": [["Rb", "2a", 0, 0, 0], ["Cr", "2b", 0, 0.5952, 0.5], ["P", "4c", 0.2087, 0.2405, 0.5723], ["Se", "2b", 0, 0.1028, 0.5], ["Se", "4c", 0.1468, 0.4235, 0.7228], ["S", "4c", 0.1592, 0.6202, 0.2386], ["S", "4c", 0.1719, 0.7577, 0.6644]]}}, "values": {"formation_energy_eV_per_atom": -0.64, "energy_above_hull_meV_per_atom": 3, "cohesive_energy_eV_per_atom": 3.56, "band_gap_eV": 2.05, "gap_is_direct": true, "least_direct_gap_eV": 2.05, "density_g_per_cm3": 3.33, "volume_Å3_per_atom": 25.61, "magnetic_order": "antiferromagnetic", "kind_of_order_is_decided_in_this_method": true, "net_moment_μB_per_formula_unit": 0.0, "dimensions_of_bonding": 3, "is_polar": true, "nearest_neighbours_Å": {"P–S": 2.02, "P–Se": 2.17, "Cr–S": 2.41, "Rb–S": 3.45}, "neighbours": {"Rb": "6 S (2 at 3.45, 2 at 3.69 and 2 at 4.01 Å) and 4 Se (2 at 3.49 and 2 at 3.53 Å) [2 more S at 4.47 Å]", "Cr": "4 S (2 at 2.41 and 2 at 2.44 Å) and 2 Se at 2.55 Å [CrS₄Se₂ octahedron, angles 83 to 104°]", "P": "2 S at 2.02 and 2.03 Å and 2 Se at 2.17 and 2.30 Å", "Se1": "2 P at 2.30 Å (106° apart) and 2 Rb at 3.49 Å", "Se2": "1 P at 2.17 Å, 1 Cr at 2.55 Å (P–Se–Cr 114°) and 1 Rb at 3.53 Å", "S1": "1 P at 2.03 Å, 1 Cr at 2.41 Å (P–S–Cr 86°) and 2 Rb at 3.69 and 4.01 Å", "S2": "1 P at 2.02 Å, 1 Cr at 2.44 Å (P–S–Cr 86°) and 1 Rb at 3.45 Å"}, "shortest_distances_of_other_pairs_Å": {"Rb–P": 4.29}, "lowest_mixture_of_other_formulas": [{"formula": "RbCrP2S7", "space_group": "C2", "share_of_atoms": 0.571, "formation_energy_eV_per_atom": -0.731, "structure_is_from": "OQMD"}, {"formula": "RbCrP2Se7", "space_group": "C2", "share_of_atoms": 0.429, "formation_energy_eV_per_atom": -0.526, "structure_is_from": "OQMD"}], "energy_above_that_mixture_meV_per_atom": 3}, "notes_on_the_results": {"notes": ["DFT reaches this structure both by itself and after a learned potential has taken the relaxation's first steps. No distortion of lower symmetry was looked for, except any that an order of spins or orbitals brings, so the crystal may be unstable against one.", "Through its 2 Se and 4 S, Cr shares edges with 2 P, and corners with 2 P. Through its 2 Se and 2 S, P shares an edge with 1 Cr, and corners with 1 Cr and 1 P (P–Se–P 106°). That count leaves out Rb."], "on_the_method": {"known_error": "On compounds with a large volume per atom in our tests, it missed measured formation enthalpies by 0.06 eV per atom and volumes by 1.7% on average. Its competing phases and elements may have used any of our builds. Put on one zero, their energies agreed within 0.13 meV per atom in nine of ten, but about one magnetic run in fifty ended in another state."}}, "run_times": {"relaxation_and_ground_state": ["The learned potential PET-OMat, first guess at the structure, which DFT may not use (11 atoms): 11 s on 4 vCPUs (Intel Xeon).", "r²SCAN+rVV10 single point, 10 runs: from 10 s (11 atoms, 24 k-points, light settings) to 25 s (22 atoms, 12 k-points, spin-polarised, light settings) on 4 vCPUs, summing to 2.9 min.", "r²SCAN+rVV10 single point, 5 runs (spin-polarised): from 9 s (22 atoms, 12 k-points, light settings) to 32 s (22 atoms, 72 k-points) on 16 vCPUs (Intel Xeon), summing to 94 s.", "r²SCAN+rVV10 relaxation, 3 runs (11 atoms, spin-polarised): from 19 s (36 k-points, 2 steps) to 26 s (32 k-points, 8 steps) on 16 vCPUs (Intel Xeon), summing to 67 s.", "r²SCAN+rVV10 single point with band energies, 3 runs (22 atoms, 72 k-points, spin-polarised): from 19 s (bands at 10 k-points) to 84 s (bands at 57 k-points) on 16 vCPUs, summing to 2.5 min.", "Together these used 95 vCPU-minutes."]}}